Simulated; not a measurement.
{"formula": "Y2SiSe", "space_group": "I4_1/amd", "property": "surface energy and work function", "of": {"face": "(1 0 1)", "termination": "YSe, with YSi at 1.30 Å beneath it as cut"}, "method": {"name": "r²SCAN on a slab", "program": "dft", "known_error": "In our r²SCAN tests, work functions were 0.2 eV too low on average and up to 0.7 (37 faces of 16 crystals), and five elements' mean surface energies within 21% of measurement; compounds' are untested."}, "notes": ["The surface stress is rough: in our test on one face of a metal, it went from 0.8 to 1.9 N/m with the mesh and the thickness.", "The cut breaks 10.5 Y–Se (2.91 to 2.99 Å) and 5.3 Y–Si (2.91 Å) bonds per nm², for the two new faces together.", "The slab is bare and stoichiometric. A learned potential (PET-OMat) chose its cut and starting positions, from which r²SCAN relaxed it. A reconstruction may have been missed, and no other thickness was tried."], "structure": {"origin_choice": 2, "cell": {"a": 5.81, "c": 11.712}, "sites": [["Y", "8e", 0, 0.25, 0.1197], ["Si", "4a", 0, 0.75, 0.125], ["Se", "4b", 0, 0.25, 0.375]], "relaxed_in": "r²SCAN", "starting_structure": "a calculated one from the Alexandria database", "slab": {"atoms": 24, "thickness_A": 15.6, "surface_cell": {"a": 5.81, "b": 7.15, "gamma": 114.0}}}, "values": {"surface_energy_J_per_m2": 0.96, "work_function_eV": 3.41, "tensile_surface_stress_averaged_over_directions_N_per_m": 0.6, "outer_atoms_move_out_from_slab_middle_A": {"Y": -0.2, "Se": 0.1}}, "ground_state": {"method": "r²SCAN", "program": "dft", "energy_above_hull_meV_per_atom": 12, "magnetic_order": "none"}, "run_times": {"this_property": ["The learned potential PET-OMat, first guess at the structure, which DFT may not use (8 atoms): 10 s on 4 vCPUs (Intel Xeon).", "The learned potential PET-OMat, screening and relaxations of candidate slabs, 3 runs (at most 112 atoms): from 26 s (1 face) to 2.1 min (12 faces) on 16 vCPUs (AMD EPYC), summing to 3.2 min.", "r²SCAN relaxation in a fixed cell, 2 runs (24 atoms, 49 k-points, cell with vacuum, 4 steps): 46 to 61 s each on 4 vCPUs.", "r²SCAN relaxation in a fixed cell (32 atoms, 28 k-points, cell with vacuum, 4 steps): 25 s on 16 vCPUs (AMD EPYC).", "r²SCAN single point, 6 runs: from 62 s (8 atoms, 1,300 k-points) to 4.2 min (8 atoms, 1,150 k-points) on 4 vCPUs (Intel Xeon), summing to 13 min.", "Together these used 2.0 vCPU-hours.", "These runs were for 3 cuts of its faces together."]}}